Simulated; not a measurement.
{"formula": "Y3Sc5", "space_group": "Pmm2", "property": "relaxed structure and formation energy", "method": {"name": "r²SCAN", "program": "dft", "known_error": "On alloys and other crystals with few anions or none in our tests, it missed measured formation enthalpies by 0.05 eV per atom and volumes by 1.5% on average. Its competing phases and elements may have used any of our builds. Put on one zero, their energies agreed within 0.13 meV per atom in nine of ten, but about one magnetic run in fifty ended in another state."}, "notes": ["A learned potential took the relaxation's first steps, and DFT finished it. No distortion of lower symmetry was looked for, except any that an order of spins or orbitals brings, so the crystal may be unstable against one.", "The hull is built from a list of measured and predicted phases of these elements, in the same method. Most of those were relaxed by a learned potential and then loosely by DFT, which in a few left the potential's cell as it was.", "In our tests the cohesive energies of 22 transition metals missed by 0.4 eV per atom on average, and a compound carries its elements' errors in proportion.", "The states at the Fermi level are averaged over about 0.1 eV.", "A label such as Y1 counts that element's sites, in the structure's order.", "The formation energy is relative to hcp Y (ferromagnetic in r²SCAN, unlike the real metal; the moments lower that metal by about 40 meV per Y atom) and hcp Sc (ferromagnetic in r²SCAN, unlike the real metal; the moments lower that metal by about 40 meV per Sc atom).", "Our list of phases has no other structure of this formula, so none was compared.", "r²SCAN can give a metal moments that are too large, or that the real one lacks, and can choose the wrong order."], "structure": {"cell": {"a": 3.435, "b": 5.505, "c": 11.874}, "sites": [["Y", "1a", 0, 0, 0], ["Y", "1b", 0, 0.5, 0.1778], ["Y", "1c", 0.5, 0, 0.2739], ["Sc", "1a", 0, 0, 0.5197], ["Sc", "1b", 0, 0.5, 0.6798], ["Sc", "1c", 0.5, 0, 0.7527], ["Sc", "1d", 0.5, 0.5, 0.4416], ["Sc", "1d", 0.5, 0.5, 0.9145]], "relaxed_in": "r²SCAN", "before_relaxation": {"source": "a calculated one from the Alexandria database", "space_group": "Pmm2", "cell": {"a": 3.447, "b": 5.377, "c": 11.873}, "sites": [["Y", "1a", 0, 0, 0], ["Y", "1b", 0, 0.5, 0.1799], ["Y", "1c", 0.5, 0, 0.2736], ["Sc", "1a", 0, 0, 0.5208], ["Sc", "1b", 0, 0.5, 0.6797], ["Sc", "1c", 0.5, 0, 0.7529], ["Sc", "1d", 0.5, 0.5, 0.4421], ["Sc", "1d", 0.5, 0.5, 0.9153]]}}, "values": {"formation_energy_eV_per_atom": 0.043, "energy_above_hull_meV_per_atom": 43, "cohesive_energy_eV_per_atom": 4.02, "band_gap_eV": 0.0, "states_at_fermi_level_per_eV_per_atom": 0.93, "unenhanced_sommerfeld_coefficient_mJ_per_K2_per_mol_of_atoms": 2.2, "density_g_per_cm3": 3.63, "volume_Å3_per_atom": 28.07, "magnetic_order": "ferromagnetic", "kind_of_order_is_decided_in_this_method": true, "net_moment_μB_per_formula_unit": 5.23, "dimensions_of_bonding": 3, "is_polar": true, "nearest_neighbours_Å": {"Sc–Sc": 3.26, "Y–Sc": 3.39, "Y–Y": 3.44}, "neighbours": {"Y1": "6 Sc at 3.40 Å and 6 Y (2 at 3.44, 2 at 3.47 and 2 at 3.68 Å) [anticuboctahedron]", "Y2": "8 Y (6 at 3.44 and 2 at 3.47 Å) and 4 Sc at 3.57 Å [anticuboctahedron]", "Y3": "4 Sc (2 at 3.39 and 2 at 3.40 Å) and 8 Y (6 at 3.44 and 2 at 3.68 Å) [anticuboctahedron]", "Sc1 and Sc3": "10 Sc at 3.26 to 3.44 Å and 2 Y at 3.39 to 3.40 Å [anticuboctahedron]", "Sc2": "12 Sc at 3.27 to 3.44 Å [anticuboctahedron]", "Sc4": "8 Sc (2 at 3.31, 4 at 3.37 and 2 at 3.44 Å) and 4 Y (2 at 3.40 and 2 at 3.57 Å) [anticuboctahedron]", "Sc5": "6 Sc (2 at 3.27, 2 at 3.36 and 2 at 3.44 Å) and 6 Y (4 at 3.40 and 2 at 3.57 Å) [anticuboctahedron]"}, "lowest_mixture_of_other_formulas": [{"formula": "Sc", "share_of_atoms": 0.625}, {"formula": "Y", "share_of_atoms": 0.375}], "energy_above_that_mixture_meV_per_atom": 43}, "notes_on_the_results": {"notes": ["The relaxed crystal is itself among the listed phases, one from Alexandria."]}, "run_times": {"relaxation_and_ground_state": ["The learned potential PET-MAD, first guess at the structure, which DFT may not use (8 atoms): 15 s on 4 vCPUs (AMD EPYC).", "r²SCAN single point, 30 runs (8 atoms): from 19 s (160 k-points, light settings) to 74 s (160 k-points, spin-polarised, light settings) on 4 vCPUs (AMD EPYC), summing to 21 min.", "r²SCAN single point, 24 runs (spin-polarised): from 17 s (16 atoms, 80 k-points, light settings) to 73 s (16 atoms, 224 k-points) on 16 vCPUs (AMD EPYC), summing to 12 min.", "r²SCAN relaxation (8 atoms, 160 k-points, spin-polarised, 4 steps): 21 s on 16 vCPUs (AMD EPYC).", "r²SCAN single point, 4 runs (8 atoms, 160 k-points, spin-polarised, light settings): 4.7 to 6.4 min each on 4 vCPUs (AMD EPYC), summing to 21 min.", "r²SCAN single point with band energies (8 atoms, 448 k-points, bands at 202 k-points, spin-polarised): 44 s on 16 vCPUs (AMD EPYC).", "Together these used 6.2 vCPU-hours."]}}